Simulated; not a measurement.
{"formula": "MoS2", "space_group": "P6_3/mmc", "property": "Seebeck coefficient against doping and temperature", "of": {"carriers": "electrons"}, "method": {"name": "Boltzmann equation at a constant relaxation time, on r²SCAN's bands with spin–orbit coupling and without rVV10", "program": "The DFT code and BoltzTraP2 26.3.1", "known_error": "In our only tests with gaps over 1 eV in r²SCAN, on three oxides and TiCoSb, whose gaps reach 2.2 eV, it fell short of all 14 measured coefficients, typically by a third. Our checks add no k-points between the lines that a note describes, so a value can occasionally be off by several times what they show, above all where many bands cross near an edge, as in a supercell."}, "notes": ["Each mass is that of one parabolic band with as many electrons and the same conductivity or Seebeck coefficient. Those are of the electrons alone, and count the undoped crystal's own among them.", "The values without an axis are for grains of all orientations side by side.", "While one sign of carrier conducts, the coefficient depends on how the relaxation time changes with energy, and not on its length. The second set of values has scattering in proportion to the density of states, which in doped crystals missed measurements by more, nearly always falling short, and sometimes had the wrong sign.", "Doping only moves the Fermi level in the static crystal's bands, which is crude at 10²¹ per cm³. Phonon drag and polarons are left out, and whether the crystal can be so doped or so heated isn't calculated."], "caution": "Some of these results are doubtful; see the notes after them.", "structure": {"cell": {"a": 3.173, "c": 12.435}, "sites": [["Mo", "2c", "1/3", "2/3", 0.25], ["S", "4f", "1/3", "2/3", 0.6249]], "relaxed_in": "r²SCAN+rVV10", "starting_structure": "a measured one from the Crystallography Open Database"}, "values": {"net_doping_per_cm3": [1e+18, 1e+19, 1e+20, 1e+21], "seebeck_coefficient_microvolt_per_K": {"300 K": [-643, -446, -256, -92], "600 K": [-733, -535, -338, -151], "900 K": [-610, -577, -382, -189]}, "seebeck_coefficient_with_scattering_by_density_of_states_microvolt_per_K": {"300 K": [-563, -366, -184, -64], "600 K": [-673, -476, -282, -110], "900 K": [24, -509, -331, -144]}, "seebeck_coefficient_by_axis_microvolt_per_K": {"a": {"300 K": [-653, -455, -264, -93], "600 K": [-736, -538, -340, -151], "900 K": [-619, -577, -381, -187]}, "c": {"300 K": [-618, -421, -233, null], "600 K": [-724, -526, -330, -152], "900 K": [-582, -577, -383, -194]}}, "conductivity_over_relaxation_time_1e18_per_ohm_m_s": {"300 K": [0.041, 0.41, 4.0, 37], "600 K": [0.037, 0.37, 3.6, 34], "900 K": [0.04, 0.33, 3.2, 30]}, "conductivity_over_relaxation_time_by_axis_1e18_per_ohm_m_s": {"a": {"300 K": [0.044, 0.44, 4.4, 43], "600 K": [0.042, 0.42, 4.2, 39], "900 K": [0.046, 0.37, 3.7, 35]}, "c": {"300 K": [0.034, 0.34, 3.2, 25], "600 K": [0.027, 0.27, 2.6, 24], "900 K": [0.029, 0.23, 2.3, 21]}}, "undoped_seebeck_coefficient_microvolt_per_K": {"600 K": -94, "900 K": -48}, "undoped_seebeck_coefficient_with_scattering_by_density_of_states_microvolt_per_K": {"600 K": 726, "900 K": 511}, "undoped_seebeck_coefficient_by_axis_microvolt_per_K": {"a": {"600 K": -126, "900 K": -73}, "c": {"600 K": null, "900 K": null}}, "undoped_conductivity_over_relaxation_time_1e18_per_ohm_m_s": {"600 K": 0.00049, "900 K": 0.024}, "undoped_conductivity_over_relaxation_time_by_axis_1e18_per_ohm_m_s": {"a": {"600 K": 0.00054, "900 K": 0.027}, "c": {"600 K": 0.00039, "900 K": 0.019}}, "undoped_carriers_of_each_sign_per_cm3": {"600 K": 6700000000000000.0, "900 K": 3.6e+17}, "fermi_level_above_the_conduction_band_bottom_eV": {"300 K": [-0.12, -0.06, 0.01, 0.11], "600 K": [-0.31, -0.19, -0.07, 0.09], "900 K": [-0.51, -0.34, -0.16, 0.05]}, "conductivity_mass_in_electron_masses": {"300 K": [0.69, 0.69, 0.7, 0.76], "600 K": [0.77, 0.77, 0.77, 0.83], "900 K": [0.87, 0.87, 0.87, 0.93]}, "seebeck_mass_in_electron_masses": {"300 K": [3.2, 3.2, 3.3, 3.3], "600 K": [3.2, 3.2, 3.2, 3.1], "900 K": [3.0, 3.0, 3.0, 2.9]}, "highest_power_factor_over_relaxation_time_1e10_W_per_m_K2_s": {"300 K": 37, "600 K": 78, "900 K": 110}, "doping_at_that_power_factor_per_cm3": {"300 K": 4e+20, "600 K": 9e+20, "900 K": 1e+21}, "seebeck_coefficient_at_that_power_factor_microvolt_per_K": {"300 K": -145, "600 K": -163, "900 K": -189}, "gap_of_these_bands_eV": 1.03}, "ground_state": {"method": "r²SCAN+rVV10", "program": "dft", "energy_above_hull_meV_per_atom": 0, "magnetic_order": "none"}, "notes_on_the_results": {"notes": ["The undoped crystal's own electrons and holes change the coefficient by 10 μV/K or more up to 10¹⁸ per cm³ at 900 K, and the second set's often at heavier doping and lower temperature too. Those values hang on the gap, and on giving electrons and holes the same relaxation time. r²SCAN usually makes a gap too narrow. HSE06 gives these bands a gap of 1.46 eV.", "The bands have a gap of 1.03 eV, against a gap of 1.03 eV without spin–orbit coupling.", "The sums count the calculated bands' states within 1.2 eV of the band edges, with BoltzTraP2's limit on the Fermi function's argument (fd._FD_XMAX) set to 60. For the second set, our script finds the mean squared velocity at each energy in bins of 0.005 meV, on up to eight randomly shifted k-meshes.", "BoltzTraP2 interpolated the bands from 364 k-points that symmetry leaves distinct, and misses further points near the edges by about 1 meV. The crystal's lattice planes lie up to 12.4 Å apart, so each k-point near a band edge was put on a line of 12 across the zone, at right angles to those planes. As a check, the sums were repeated with lines of half as many, and with a Fourier series that is smoother from one line to the next, each time with other random shifts. That changes the given tables of Seebeck coefficients and conductivities by 5% or less, with a coefficient's size taken as at least 86 μV/K and at most 500. Any that it changes by over 5%, or doesn't give, is null, as is an axis's coefficient wherever its conductivity is. So is any mass or power factor that rests on one, or itself changes by over 10%, or whose best doping isn't settled.", "The undoped values hang on the gap, and the coefficient above all on the assumption that electrons and holes have the same relaxation time. At 600 and 900 K the two sets disagree even in its sign, so the bands alone don't settle it. At 600 K they hold only for a perfect crystal, since a real one's defects can outnumber so few carriers. At 300 K so few carriers cross the gap that they aren't given.", "The highest power factor is sought among the dopings of 10¹⁷ to 10²¹ per cm³ that give the coefficient the carriers' own sign, and leave the Fermi level within 0.5 eV of the gap. At 900 K it is still rising at one of those limits.", "The remaining notes are on the crystal's structure and ground state.", "At its size, the gap in r²SCAN+rVV10 is typically 20 to 40% too narrow, by our tests, and can be under half the real one."]}, "run_times": {"this_property": ["r²SCAN single point, 2 runs (6 atoms): 2 s (98 k-points) and 8 s (432 k-points) on 4 vCPUs (Intel Xeon).", "r²SCAN single point with band energies, 3 runs (6 atoms, 98 k-points): from 2 s (bands at 21 k-points) to 5 s (bands at 79 k-points) on 4 vCPUs (Intel Xeon), summing to 9 s.", "r²SCAN+SOC single point with band energies, 3 runs (6 atoms, 98 k-points): from 25 s (bands at 20 k-points) to 5.1 min (bands at 234 k-points) on 4 vCPUs (Intel Xeon), summing to 6.2 min.", "r²SCAN+SOC single point with band energies (6 atoms, 98 k-points, bands at 118 k-points): 24 s on 16 vCPUs (AMD EPYC).", "BoltzTraP2, band interpolation and Boltzmann transport, 3 runs (6 atoms, 8 bands): from 18 s (232 irreducible k-points) to 20 s (364 irreducible k-points) on 4 vCPUs (AMD EPYC), summing to 58 s.", "Together these used 36 vCPU-minutes."]}}